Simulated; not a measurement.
{"formula": "ZnAlF5", "space_group": "Immm", "property": "Seebeck coefficient against doping and temperature", "of": {"carriers": "electrons"}, "method": {"name": "Boltzmann equation at a constant relaxation time, on r²SCAN's bands with spin–orbit coupling", "program": "The DFT code and BoltzTraP2 26.3.1", "known_error": "In our only tests with gaps over 1 eV in r²SCAN, on three oxides and TiCoSb, whose gaps reach 2.2 eV, it fell short of all 14 measured coefficients, typically by a third."}, "notes": ["BoltzTraP2 interpolated the bands from 129 k-points that symmetry leaves distinct, and misses further points near the edges by about 1 meV.", "Each mass is that of one parabolic band with as many electrons and the same conductivity or Seebeck coefficient.", "The values without an axis are for grains of all orientations side by side.", "While one sign of carrier conducts, the coefficient depends on how the relaxation time changes with energy, and not on its length. The second set of values has scattering in proportion to the density of states, which in doped crystals missed measurements by more, nearly always falling short, and sometimes had the wrong sign.", "The highest power factor is sought among the dopings of 10¹⁷ to 10²¹ per cm³ that give the coefficient the carriers' own sign, and leave the Fermi level within 0.5 eV of the gap.", "Doping only moves the Fermi level in the static crystal's bands, which is crude at 10²¹ per cm³. Phonon drag and polarons are left out, and whether the crystal can be so doped or so heated isn't calculated.", "The remaining notes are on the crystal's structure and ground state.", "The gap of a halide in r²SCAN is typically 25 to 35% too narrow, by our tests."], "caution": "Some of these results are doubtful; see the notes after them.", "structure": {"cell": {"a": 3.538, "b": 6.165, "c": 7.375}, "sites": [["Zn", "2a", 0, 0, 0], ["Al", "2c", 0.5, 0.5, 0], ["F", "2d", 0.5, 0, 0.5], ["F", "4h", 0, 0.2946, 0.5], ["F", "4i", 0, 0, 0.2572]], "relaxed_in": "r²SCAN", "starting_structure": "a calculated one, made by putting other elements into a structure from the Materials Project or the Crystallography Open Database and relaxing it with the learned potential PET-OMat"}, "values": {"net_doping_per_cm3": [1e+18, 1e+19, 1e+20, 1e+21], "seebeck_coefficient_microvolt_per_K": {"300 K": [-420, -228, -77, null], "600 K": [-511, -315, -137, null], "900 K": [-564, -367, -181, null]}, "seebeck_coefficient_with_scattering_by_density_of_states_microvolt_per_K": {"300 K": [-371, -185, -51, null], "600 K": [-462, -268, -99, null], "900 K": [-515, -318, -137, null]}, "seebeck_coefficient_by_axis_microvolt_per_K": {"a": {"300 K": [-421, -229, -77, null], "600 K": [-511, -315, -138, null], "900 K": [-565, -368, -182, null]}, "b": {"300 K": [-420, -228, -77, null], "600 K": [-511, -314, -137, null], "900 K": [-564, -367, -180, null]}, "c": {"300 K": [-420, -228, -77, null], "600 K": [-510, -314, -136, null], "900 K": [-563, -366, -180, null]}}, "conductivity_over_relaxation_time_1e18_per_ohm_m_s": {"300 K": [0.049, 0.49, 4.7, null], "600 K": [0.048, 0.48, 4.7, null], "900 K": [0.047, 0.47, 4.6, null]}, "conductivity_over_relaxation_time_by_axis_1e18_per_ohm_m_s": {"a": {"300 K": [0.052, 0.52, 5.1, null], "600 K": [0.051, 0.51, 5.0, null], "900 K": [0.05, 0.5, 4.9, null]}, "b": {"300 K": [0.047, 0.46, 4.5, null], "600 K": [0.045, 0.45, 4.4, null], "900 K": [0.044, 0.44, 4.3, null]}, "c": {"300 K": [0.048, 0.48, 4.6, null], "600 K": [0.047, 0.47, 4.5, null], "900 K": [0.046, 0.45, 4.4, null]}}, "fermi_level_above_the_conduction_band_bottom_eV": {"300 K": [-0.06, 0.01, 0.13, null], "600 K": [-0.18, -0.05, 0.12, null], "900 K": [-0.31, -0.13, 0.09, null]}, "conductivity_mass_in_electron_masses": {"300 K": [0.58, 0.58, 0.59, null], "600 K": [0.59, 0.59, 0.6, null], "900 K": [0.6, 0.61, 0.62, null]}, "seebeck_mass_in_electron_masses": {"300 K": [0.57, 0.57, 0.57, null], "600 K": [0.57, 0.57, 0.58, null], "900 K": [0.58, 0.58, 0.58, null]}, "highest_power_factor_over_relaxation_time_1e10_W_per_m_K2_s": {"300 K": 3.1, "600 K": 8.7, "900 K": 16}, "doping_at_that_power_factor_per_cm3": {"300 K": 4e+19, "600 K": 1e+20, "900 K": 2e+20}, "seebeck_coefficient_at_that_power_factor_microvolt_per_K": {"300 K": -130, "600 K": -132, "900 K": -135}, "gap_of_these_bands_eV": 6.15}, "ground_state": {"method": "r²SCAN", "program": "dft", "energy_above_hull_meV_per_atom": 43, "magnetic_order": "none"}, "notes_on_the_results": {"notes": ["The bands have a gap of 6.15 eV, against a gap of 6.16 eV without spin–orbit coupling.", "Within 0.3 eV of their bottom, the conduction bands have minima at Γ (one valley).", "A null Seebeck coefficient at one doping is where the Fermi level would lie over 0.5 eV beyond the gap, which wasn't calculated."]}, "run_times": {"this_property": ["r²SCAN+SOC single point with band energies, 2 runs (7 atoms, 144 k-points): 10 s (bands at 98 k-points) and 11 s (bands at 67 k-points) on 16 vCPUs (Intel Xeon).", "r²SCAN+SOC single point with band energies (7 atoms, 144 k-points, bands at 4 k-points): 14 s on 4 vCPUs (Intel Xeon).", "BoltzTraP2, band interpolation and Boltzmann transport (7 atoms, 8 bands, 129 irreducible k-points): 8 s on 4 vCPUs (AMD EPYC).", "BoltzTraP2, band interpolation and search for valleys (7 atoms, 8 bands, 129 irreducible k-points): 4 s on 4 vCPUs (AMD EPYC).", "Together these used 7.3 vCPU-minutes."]}}